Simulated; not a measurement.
{"material": "amorphous SiO₂/largely crystalline HfO₂ with an oxide layer of 50% Hg and 50% Sc", "family": "dipole layers between amorphous silica and largely crystalline hafnia", "design": {"dopant": "Sc", "codopant": "Hg", "share": 50}, "added_cations_1e14_per_cm2": {"Hg": 3.63, "Sc": 3.63}, "method": "Learned potentials made this structure. NEP89 quenched the two films, and PET-MAD relaxed them, and then, with every mass set to 25 u, melted the middle of the stack at 5000 K, held it at 3200 K for 4.5 ps, cooled it to 1400 K in 9 ps and then to 100 K, and relaxed it. r²SCAN at 500 eV (PAW, Γ point, dipole correction) then relaxed it for up to 12 steps, towards 0.12 eV/Å. Atoms tagged 0 stayed where the potentials put them, and those tagged 2 moved as one body. The undoped stacks' and crystalline oxides' values were calculated beforehand in the DFT code, with the same PAW files. A threshold shift is the vacuum step of a blank, which is the same stack with a layer of HfO₂, less this stack's.", "check_against_measurements": "This method missed its check: for six elements, differences between mean shifts were 0.32 V off, where 0.25 was allowed and predicting no change gives 0.44. That supports a large change's direction, and not its size. The other quantities are unchecked. No measured shift was compared for Hg. Measured with Sc alone, in other stacks: −0.05 V for a whole film of its oxide, with fixed charge taken out (Adachi et al., ECS Transactions 11(4), 157, 2007).", "limits": "There is no silicon channel, gate metal or fixed charge, and the layer was put at the interface by hand. The potentials have no explicit long-range electrostatics. PET-MAD's energies favour large dipoles more than r²SCAN's do, so it probably exaggerates differences between layers. The slab's free faces can set its gap. The melt's height is fixed by an assumed volume for each oxide, which the added thickness mostly repeats.", "note": "This is one small glass. Its step scatters from glass to glass by 0.6 to 1.2 V, depending on the layer, so only the mean of many is a prediction. A state's shares are as the DFT code divides it among the atoms, and another division would give other shares.", "zero_of_the_shifts": "The blank only adds HfO₂ to HfO₂, which should shift nothing, yet its vacuum step lies 0.26 ± 0.05 V from that of the stack with no layer, for an unknown cause. So the zero of these shifts is unsure by about that much, and those from the blank were mostly more negative than the measured ones.", "r2SCAN": {"vacuum_step_hafnia_less_silica_eV": -0.611, "slab_gap_eV": 1.559, "highest_filled_state_shares": {"O": 0.91, "Si": 0.0, "Hf": 0.03, "Hg": 0.05, "Sc": 0.01}, "lowest_empty_state_shares": {"O": 0.48, "Si": 0.02, "Hf": 0.01, "Hg": 0.47, "Sc": 0.01}, "threshold_shift_V": -0.804, "largest_force_left_eV_per_angstrom": 1.334, "dopants": {"Hg": {"effective_coordination_number": 2.65, "oxygen_bond_angstrom": 2.125, "share_of_its_oxygens_on_Si": 0.36, "share_of_its_oxygens_on_Hf": 0.55}, "Sc": {"effective_coordination_number": 4.63, "oxygen_bond_angstrom": 2.059, "share_of_its_oxygens_on_Si": 0.12, "share_of_its_oxygens_on_Hf": 0.82}}, "Si_O_Si_bridges": 46, "oxygens_on_one_Si": 4, "O_O_bonds": 0}, "structure_from_the_learned_potentials": {"cell_angstrom": [10.5, 10.5, 29.0], "elements": "O O O O O Si Si O Si Si Si O Si Si O O O Si O Si Si O O Si Si Si O O O O O Si O O O O O O O O Si O O O Si O O O O O O O O Si O O O Si Si O Si Si Si O Si O Si O O O O O Hf O O O Hf O Hf O O O O O O O Hf O O O Hf Hf O O O O Hf O O O O O O Hf Hf O Hf O Hf O O Hf O O Hf Hf O O Hf O Hf O Hf O Hf O Hf O O Hf O Hf O O Hf O O O O O O O Hf Hf Hg O Hg Hg Hg O O O O Sc Sc Sc O O O O Sc O", "tags": "101011000000111100101101001100010011001110100001010111001011010010110110211222221212112212212221212111111112222111222112211211122212121221211211111111111111111111", "positions_angstrom": [[10.017, 7.494, 10.882], [6.463, 9.793, 5.313], [8.507, 5.8, 12.3], [7.145, 3.904, 5.694], [5.896, 5.161, 12.417], [9.261, 0.811, 9.046], [5.062, 9.721, 6.151], [4.737, 3.018, 6.237], [2.286, 0.317, 6.23], [1.471, 7.931, 7.499], [6.609, 5.971, 8.586], [3.157, 4.156, 7.967], [2.265, 5.775, 11.741], [9.82, 5.933, 11.365], [1.214, 8.192, 9.072], [1.22, 9.619, 11.267], [5.326, 6.929, 8.211], [5.747, 4.28, 6.428], [2.572, 7.279, 12.195], [3.699, 2.698, 7.426], [0.292, 8.801, 10.252], [3.285, 4.746, 12.447], [3.79, 0.089, 5.594], [4.737, 3.987, 12.454], [8.681, 3.822, 6.261], [6.807, 9.943, 8.58], [9.711, 9.925, 9.76], [4.67, 8.689, 11.612], [4.597, 8.189, 6.041], [6.177, 4.528, 7.979], [0.676, 4.201, 8.605], [3.828, 2.122, 10.211], [8.748, 3.639, 7.881], [8.982, 10.395, 5.374], [0.697, 5.477, 12.098], [6.83, 5.933, 10.16], [1.889, 9.407, 6.942], [8.011, 6.479, 7.865], [9.705, 2.199, 9.795], [7.629, 0.806, 8.967], [2.153, 4.293, 9.214], [4.516, 2.015, 8.645], [4.845, 2.99, 11.155], [9.978, 0.842, 7.59], [9.97, 1.032, 5.974], [5.452, 10.163, 7.69], [8.366, 7.775, 5.551], [2.439, 2.974, 10.097], [2.732, 6.909, 7.247], [9.456, 10.338, 15.239], [0.962, 0.732, 5.366], [2.942, 9.771, 13.143], [3.288, 0.794, 10.98], [3.645, 8.347, 12.812], [9.45, 2.54, 5.614], [2.49, 1.681, 7.104], [6.926, 7.711, 12.112], [7.912, 9.303, 5.892], [6.243, 9.056, 11.507], [6.548, 9.092, 9.898], [9.066, 6.73, 6.605], [7.006, 6.143, 11.763], [4.341, 6.862, 6.902], [4.889, 5.607, 5.997], [2.145, 0.214, 12.06], [9.337, 5.275, 5.924], [9.744, 3.702, 9.151], [6.642, 10.419, 12.222], [0.046, 7.358, 6.935], [2.398, 5.61, 10.114], [9.414, 4.863, 10.206], [7.828, 9.237, 7.525], [9.6, 9.415, 22.147], [9.408, 5.904, 20.05], [6.646, 9.348, 19.978], [0.213, 0.665, 21.868], [6.931, 7.664, 23.238], [5.78, 2.415, 23.678], [4.341, 2.413, 22.158], [2.972, 9.406, 23.62], [9.252, 9.416, 20.025], [0.528, 5.915, 23.683], [8.468, 5.09, 15.418], [5.781, 5.918, 23.678], [4.144, 2.587, 19.824], [9.434, 2.274, 20.01], [6.932, 4.166, 23.243], [2.971, 5.91, 23.631], [10.482, 2.51, 16.284], [0.213, 4.163, 21.871], [9.597, 2.415, 22.15], [3.021, 7.437, 19.417], [2.935, 0.663, 21.673], [5.46, 4.163, 21.862], [2.972, 2.405, 23.636], [4.061, 0.655, 18.052], [9.599, 5.915, 22.146], [2.052, 0.431, 15.701], [0.528, 2.412, 23.687], [9.042, 0.855, 17.812], [4.251, 7.928, 17.787], [1.238, 0.544, 18.457], [6.93, 3.702, 17.576], [5.586, 2.376, 18.27], [7.969, 6.844, 16.196], [1.492, 7.617, 18.063], [7.768, 10.37, 16.297], [5.462, 7.661, 21.852], [4.343, 5.911, 22.157], [2.938, 7.651, 21.672], [8.219, 2.419, 23.615], [8.024, 7.71, 19.459], [6.603, 0.643, 18.117], [4.099, 5.796, 19.925], [1.68, 7.66, 23.257], [1.678, 4.16, 23.263], [8.188, 4.165, 21.659], [1.609, 2.509, 19.958], [2.66, 4.247, 19.617], [8.188, 0.669, 21.658], [6.929, 0.666, 23.241], [6.949, 6.012, 19.409], [2.764, 0.873, 19.59], [8.219, 9.416, 23.608], [0.189, 2.339, 18.348], [9.372, 4.077, 18.029], [8.087, 0.62, 19.589], [2.936, 4.153, 21.679], [0.529, 9.413, 23.685], [4.345, 9.411, 22.15], [9.15, 2.479, 14.093], [1.68, 0.661, 23.259], [1.272, 1.236, 12.907], [0.216, 7.666, 21.863], [7.912, 4.285, 19.45], [5.78, 9.415, 23.671], [8.22, 5.919, 23.61], [1.611, 5.959, 19.898], [8.19, 7.663, 21.656], [1.449, 4.146, 18.046], [3.772, 9.396, 19.969], [5.458, 0.665, 21.856], [8.579, 3.227, 16.062], [5.358, 9.491, 18.435], [5.423, 4.488, 15.368], [9.193, 7.101, 17.753], [7.895, 1.222, 13.127], [1.56, 9.25, 16.809], [10.491, 7.836, 14.583], [6.052, 6.241, 16.247], [4.389, 2.785, 16.666], [7.09, 8.502, 17.672], [4.917, 3.159, 13.828], [0.266, 1.241, 14.7], [0.196, 5.851, 18.451], [5.297, 8.05, 15.749], [5.354, 10.026, 16.147], [4.259, 7.754, 14.158], [6.886, 2.514, 19.868], [7.242, 1.677, 15.711], [3.945, 1.002, 15.946], [7.365, 8.462, 15.193]]}, "structure_after_r2SCAN": {"cell_angstrom": [10.5, 10.5, 29.0], "elements": "O O O O O Si Si O Si Si Si O Si Si O O O Si O Si Si O O Si Si Si O O O O O Si O O O O O O O O Si O O O Si O O O O O O O O Si O O O Si Si O Si Si Si O Si O Si O O O O O Hf O O O Hf O Hf O O O O O O O Hf O O O Hf Hf O O O O Hf O O O O O O Hf Hf O Hf O Hf O O Hf O O Hf Hf O O Hf O Hf O Hf O Hf O Hf O O Hf O Hf O O Hf O O O O O O O Hf Hf Hg O Hg Hg Hg O O O O Sc Sc Sc O O O O Sc O", "tags": "101011000000111100101101001100010011001110100001010111001011010010110110211222221212112212212221212111111112222111222112211211122212121221211211111111111111111111", "positions_angstrom": [[10.056, 7.526, 10.995], [6.463, 9.793, 5.313], [8.544, 5.829, 12.305], [7.145, 3.904, 5.694], [5.928, 5.142, 12.392], [9.271, 0.807, 9.051], [5.062, 9.721, 6.151], [4.737, 3.018, 6.237], [2.286, 0.317, 6.23], [1.471, 7.931, 7.499], [6.609, 5.971, 8.586], [3.157, 4.156, 7.967], [2.278, 5.716, 11.745], [9.864, 5.9, 11.35], [1.197, 8.155, 9.08], [1.307, 9.629, 11.232], [5.326, 6.929, 8.211], [5.747, 4.28, 6.428], [2.512, 7.234, 12.192], [3.699, 2.698, 7.426], [0.336, 8.819, 10.263], [3.325, 4.714, 12.446], [3.79, 0.089, 5.594], [4.774, 3.954, 12.377], [8.681, 3.822, 6.261], [6.807, 9.943, 8.58], [9.73, 9.925, 9.786], [4.677, 8.454, 11.51], [4.597, 8.189, 6.041], [6.177, 4.528, 7.979], [0.676, 4.201, 8.605], [3.852, 2.128, 10.174], [8.748, 3.639, 7.881], [8.982, 10.395, 5.374], [0.708, 5.389, 12.082], [6.851, 5.962, 10.16], [1.889, 9.407, 6.942], [8.011, 6.479, 7.865], [9.711, 2.198, 9.8], [7.636, 0.795, 8.988], [2.155, 4.261, 9.212], [4.516, 2.015, 8.645], [4.878, 3.062, 11.02], [9.978, 0.842, 7.59], [9.97, 1.032, 5.974], [5.452, 10.163, 7.69], [8.366, 7.775, 5.551], [2.428, 2.927, 10.08], [2.732, 6.909, 7.247], [9.481, 10.001, 14.86], [0.962, 0.732, 5.366], [3.097, 9.718, 13.056], [3.419, 0.764, 10.932], [3.664, 8.232, 12.764], [9.45, 2.54, 5.614], [2.49, 1.681, 7.104], [6.998, 7.72, 12.116], [7.912, 9.303, 5.892], [6.189, 9.014, 11.466], [6.572, 9.071, 9.89], [9.066, 6.73, 6.605], [7.024, 6.121, 11.751], [4.341, 6.862, 6.902], [4.889, 5.607, 5.997], [2.294, 0.184, 12.009], [9.337, 5.275, 5.924], [9.746, 3.693, 9.141], [6.528, 10.335, 12.272], [0.046, 7.358, 6.935], [2.414, 5.566, 10.123], [9.405, 4.874, 10.189], [7.828, 9.237, 7.525], [9.792, 9.215, 22.022], [9.534, 5.711, 19.924], [6.88, 9.164, 19.916], [0.405, 0.466, 21.742], [7.124, 7.465, 23.113], [5.972, 2.215, 23.552], [4.533, 2.213, 22.032], [3.164, 9.207, 23.494], [9.491, 9.231, 19.866], [0.72, 5.716, 23.558], [8.542, 4.868, 15.398], [5.973, 5.719, 23.552], [4.307, 2.374, 19.666], [9.595, 2.09, 19.823], [7.124, 3.966, 23.118], [3.163, 5.71, 23.506], [10.6, 2.253, 16.16], [0.406, 3.964, 21.745], [9.789, 2.216, 22.024], [3.174, 7.227, 19.348], [3.127, 0.464, 21.547], [5.652, 3.963, 21.736], [3.164, 2.206, 23.511], [4.211, 0.386, 17.94], [9.791, 5.716, 22.021], [2.1, 0.127, 15.595], [0.72, 2.213, 23.562], [9.173, 0.498, 17.624], [4.369, 7.759, 17.692], [1.406, 0.364, 18.345], [7.118, 3.405, 17.413], [5.728, 2.128, 18.126], [7.851, 6.279, 16.626], [1.695, 7.396, 17.974], [7.861, 10.076, 16.274], [5.654, 7.462, 21.726], [4.535, 5.712, 22.031], [3.13, 7.451, 21.546], [8.411, 2.219, 23.49], [8.325, 7.581, 19.378], [6.745, 0.4, 18.024], [4.299, 5.605, 19.778], [1.872, 7.461, 23.131], [1.871, 3.96, 23.138], [8.38, 3.965, 21.533], [1.781, 2.331, 19.845], [2.839, 4.05, 19.507], [8.38, 0.47, 21.533], [7.121, 0.466, 23.115], [7.331, 5.8, 18.694], [2.926, 0.674, 19.487], [8.411, 9.216, 23.482], [0.423, 2.167, 18.224], [9.562, 3.886, 17.884], [8.262, 0.428, 19.466], [3.128, 3.953, 21.554], [0.721, 9.213, 23.559], [4.537, 9.212, 22.024], [9.243, 2.293, 13.978], [1.873, 0.461, 23.133], [1.441, 1.195, 12.88], [0.408, 7.466, 21.737], [8.144, 4.037, 19.295], [5.972, 9.215, 23.545], [8.412, 5.719, 23.485], [1.777, 5.732, 19.801], [8.382, 7.463, 21.53], [1.637, 3.94, 17.909], [3.949, 9.191, 19.874], [5.65, 0.465, 21.73], [8.688, 2.98, 15.952], [5.524, 9.261, 18.411], [5.338, 4.219, 15.258], [9.474, 7.02, 17.652], [7.838, 1.148, 13.09], [1.633, 8.979, 16.715], [8.814, 8.352, 13.419], [5.861, 5.921, 16.174], [4.571, 2.416, 16.464], [7.185, 8.27, 17.63], [5.006, 2.98, 13.625], [0.381, 1.03, 14.58], [0.389, 5.689, 18.321], [5.26, 7.749, 15.754], [5.569, 9.726, 16.037], [4.284, 7.621, 14.088], [7.054, 2.302, 19.715], [7.402, 1.355, 15.592], [4.049, 0.618, 15.874], [7.645, 7.92, 15.309]]}, "run_times": ["melt and quench of 2 cells with the learned potential PET-MAD, 64 runs (162 atoms): 2,800 to 8,957 s each on 4 vCPUs (AMD EPYC, Intel Xeon).", "r²SCAN relaxation, 122 runs (162 atoms): 133 to 1,452 s each on 16 vCPUs (AMD EPYC, Intel Xeon).", "HSE06 single point, 2 runs (162 atoms): 422 to 810 s each on 16 vCPUs (AMD EPYC, Intel Xeon)."]}